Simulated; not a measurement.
{"material": "amorphous As₃₀Ge₂₄Te₄₆", "nominal_atomic_percent": {"As": 30.0, "Ge": 24.0, "Te": 46.0}, "how_its_cells_were_made": "A learned potential (a NEP) cooled 6 melts of about 100 atoms (starting temperature 1200 K) at 0.7 K/ps, under 0.3 GPa, and another, PET-MAD, annealed them. VASP, in r²SCAN+rVV10 without spin, then relaxed each glass's atoms and volume at 0 K. The melts were cooled under a load, which was chosen to bring six trial glasses near their measured densities. So fast a quench leaves more disorder than a real glass has, and the composition may really crystallise or unmix.", "cell": "Number 2 of 6. One cell's values scatter about the glass's.", "atoms_in_the_cell": {"As": 30, "Ge": 24, "Te": 46}, "structure": {"method": "A learned potential's quench, last relaxed in r²SCAN+rVV10 by our DFT code.", "cubic_cell_side_angstrom": 14.684, "positions_angstrom": {"As": [[1.58, 13.21, 5.84], [6.54, 2.14, 7.88], [0.03, 11.1, 2.58], [6.42, 14.57, 13.05], [12.65, 13.96, 4.6], [6.17, 1.85, 1.51], [11.77, 1.07, 11.01], [8.58, 11.98, 8.52], [8.62, 13.46, 10.53], [14.47, 5.98, 12.35], [8.12, 11.29, 4.98], [0.81, 8.96, 10.23], [4.92, 2.92, 14.27], [12.69, 4.42, 11.58], [1.09, 5.48, 9.31], [0.88, 7.64, 8.14], [3.3, 8.1, 7.96], [4.5, 0.93, 7.17], [2.68, 8.07, 13.39], [3.17, 5.86, 14.37], [1.58, 12.93, 3.39], [7.09, 14.38, 0.71], [1.81, 4.24, 7.26], [1.04, 0.37, 8.58], [13.02, 3.02, 7.81], [11.08, 13.4, 10.72], [6.68, 12.84, 7.31], [4.17, 0.88, 13.15], [14.54, 0.03, 3.17], [0.6, 11.2, 12.83]], "Ge": [[7.85, 0.28, 6.87], [7.28, 5.28, 0.16], [13.35, 4.96, 9.28], [14.52, 0.07, 10.84], [13.8, 3.46, 3.24], [4.94, 13.2, 1.28], [8.16, 5.85, 8.43], [11.32, 13.11, 13.13], [10.97, 2.03, 8.82], [8.17, 11.52, 11.99], [6.87, 3.07, 5.62], [3.44, 9.64, 0.46], [5.09, 7.73, 9.7], [11.04, 6.92, 1.19], [14.05, 0.93, 6.83], [4.98, 10.4, 3.42], [7.95, 8.22, 2.61], [1.01, 11.13, 9.0], [13.99, 12.33, 5.89], [3.78, 5.79, 7.26], [14.31, 4.95, 14.56], [11.34, 9.89, 3.52], [12.35, 4.64, 6.09], [12.68, 7.64, 12.63]], "Te": [[12.92, 9.34, 10.63], [10.85, 0.46, 0.0], [10.68, 6.14, 11.8], [8.37, 3.53, 1.7], [9.85, 2.0, 12.62], [13.83, 13.18, 13.79], [0.9, 1.88, 4.82], [14.36, 5.64, 4.8], [0.92, 2.37, 11.73], [10.01, 10.94, 13.77], [8.75, 7.52, 14.61], [11.88, 4.53, 0.66], [14.0, 9.93, 4.83], [2.64, 11.06, 6.95], [5.15, 6.26, 1.37], [0.14, 2.41, 14.41], [11.33, 3.06, 4.37], [2.44, 12.01, 14.63], [12.72, 8.76, 0.35], [10.39, 7.17, 3.67], [13.36, 12.13, 8.38], [2.71, 9.1, 2.92], [6.73, 4.11, 12.62], [11.67, 6.47, 7.9], [10.4, 14.6, 7.39], [10.44, 10.49, 5.96], [5.04, 8.33, 12.28], [8.54, 9.18, 10.93], [8.23, 5.24, 5.83], [2.91, 2.28, 8.82], [12.38, 12.47, 2.43], [8.82, 10.88, 2.45], [5.16, 12.94, 3.95], [6.88, 9.7, 8.81], [7.86, 1.0, 4.36], [1.3, 6.05, 1.55], [9.15, 3.63, 9.74], [6.0, 10.17, 0.97], [5.03, 13.89, 9.13], [4.34, 6.04, 4.76], [5.68, 12.06, 12.55], [4.53, 3.35, 4.45], [6.42, 9.23, 5.27], [1.94, 12.58, 11.02], [3.25, 0.69, 0.95], [5.51, 5.03, 9.14]]}}, "density": {"method": "The volume that VASP's r²SCAN+rVV10 gave after the learned potential's quench.", "known_error": "It was about 4% under the measured density in 32 chalcogenide glasses and films.", "g_per_cm3": 5.17}, "thermal_conductivity": {"method": "Calculated by the harmonic theory of Allen and Feldman, in r²SCAN+rVV10 without spin, by our plane-wave PAW DFT code. That relaxed the cell's atoms again at its volume, to 0.003 eV/Å, and found its force constants by perturbation theory, at 300 eV and Γ. They were interpolated to 4×4×4 wavevectors, with the long-ranged forces of the Born charges. A mode's diffusivity sums its couplings to the others by the heat flux, and we gave that sum's delta function a Gaussian's standard deviation of 0.35 meV, which is four spacings of the lower half of the modes. The modes have Bose–Einstein statistics, and the structure is frozen at every temperature. Anharmonicity, the long free paths of sound waves, any electrons' heat and a film's interfaces are left out.", "known_error": "It usually reads low, and it failed its check on changes. For about 35 chalcogenide glasses and films at room temperature, it gave a median of about 0.75 of the measured value, and 0.6 to 1.15 for eight in ten. Most bulk selenides read about 0.7, as did Ge₂Sb₂Te₅, the best-measured film, while one laboratory's films and two Te-rich glasses mostly read high. It followed the changes among bulk Ge–Ga–Se glasses, but among like tellurides it did worse than assuming none. Other temperatures are unchecked, and many such glasses soften or crystallise below 600 K.", "at_300_k_w_per_m_k": 0.13, "along_x_y_and_z_at_300_k_w_per_m_k": [0.144, 0.131, 0.115], "by_temperature_w_per_m_k": {"100 K": 0.121, "150 K": 0.126, "200 K": 0.128, "250 K": 0.129, "300 K": 0.13, "400 K": 0.13, "500 K": 0.131, "600 K": 0.131}}, "dielectric_response": {"method": "Perturbation theory in r²SCAN+rVV10 by our DFT code, on one shifted k-point, with the ions' part from the harmonic modes at Γ. One soft mode can dominate that part in a cell.", "known_error": "These weren't checked against measurements, and defect levels in a quenched cell's gap can inflate them. In 99 chalcogenide cells the electronic constant was a median 6% above that of a method in VASP, and the static one 9%. In this cell, the program warned that the k-points may be too few for this response.", "electronic_dielectric_constant": 16.0, "static_dielectric_constant": 23.3, "mean_born_charges_e": {"As": 0.14, "Ge": 2.01, "Te": -1.14}}, "run_times": ["r²SCAN+rVV10 relaxation, perturbation theory with a field and Allen–Feldman sums in our DFT code (100 atoms): 1,191 s on 16 vCPUs (AMD EPYC)."]}